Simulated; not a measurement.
{"formula": "Er2Co3Ge5", "space_group": "C2/c", "property": "relaxed structure and formation energy", "method": {"name": "r²SCAN", "program": "our DFT code", "known_error": "On magnetic metals in our tests, it missed measured formation enthalpies by 0.08 eV per atom and volumes by 2% on average. Its competing phases and elements may have used any of our builds. Put on one zero, their energies agreed within 0.13 meV per atom in nine of ten, but about one magnetic run in fifty ended in another state."}, "notes": ["A learned potential took the relaxation's first steps, and DFT finished it. No distortion of lower symmetry was looked for, except any that an order of spins or orbitals brings, so the crystal may be unstable against one.", "The hull is built from a list of measured and predicted phases of these elements, in the same method. Most of those were relaxed by a learned potential and then loosely by DFT, which in a few left the potential's cell as it was.", "The states at the Fermi level are averaged over about 0.1 eV.", "A label such as Co1 counts that element's sites, in the structure's order.", "The formation energy is relative to hcp Er (taken without spin, though weak 5d moments would lower that metal by about 20 meV per atom in r²SCAN with 4f frozen), ferromagnetic fcc Co (lower in r²SCAN than its usual form) and diamond Ge.", "Er is calculated as trivalent, with its 4f electrons held in the core, so their moment and levels are left out. Its PAW file is pslibrary's, regenerated with an added f projector that was set by agreement with VASP.", "Holding 4f in the core leaves false steps in formation energy from one lanthanide to the next. The energy above the hull mostly cancels these steps. r²SCAN puts the magnetic metals Cr, Fe and Co too low in energy beside many of their compounds, so one that has been made can seem unstable, most of all where that element is among its competing phases. In our tests, the formation energies of CoSb, Co₂P, Zr₂Co, HfCo₂, FeGe, FeSi and Cr₃Si lay about 0.1 to 0.2 eV per atom above measured ones, but those of Pt's alloys with Cr or Fe (CrPt₃, FePt, FePt₃ and Fe₃Pt) lay about as far below. A frozen 4f shell overstates the lanthanides' contraction.", "r²SCAN can give a metal moments that are too large, or that the real one lacks, and can choose the wrong order."], "caution": "Some of these results are doubtful; see the notes after them.", "values": {"formation_energy_eV_per_atom": -0.525, "energy_above_hull_meV_per_atom": 0, "band_gap_eV": 0.0, "states_at_fermi_level_per_eV_per_atom": 0.4, "unenhanced_sommerfeld_coefficient_mJ_per_K2_per_mol_of_atoms": 0.94, "density_g_per_cm3": 9.2, "volume_Å3_per_atom": 15.79, "magnetic_order_without_4f_moments": "ferromagnetic", "kind_of_order_is_decided_in_this_method": false, "net_moment_without_4f_moments_μB_per_formula_unit": 1.28, "dimensions_of_bonding": 3, "is_polar": false, "nearest_neighbours_Å": {"Co–Ge": 2.28, "Er–Ge": 2.86}, "neighbours": {"Er": "10 Ge at 2.86 to 3.19 Å and 5 Co at 3.03 to 3.26 Å", "Co1": "6 Ge at 2.38 to 2.73 Å, 2 Co at 2.85 Å and 2 Er at 3.26 Å", "Co2": "5 Ge at 2.28 to 2.39 Å, 4 Er at 3.03 to 3.20 Å and 1 Co at 3.14 Å", "Ge1": "4 Co (2 at 2.35 and 2 at 2.39 Å), 3 Ge (2 at 2.85 and 1 at 3.05 Å) and 4 Er (2 at 3.00 and 2 at 3.19 Å)", "Ge2": "3 Co (2 at 2.39 and 1 at 2.73 Å), 5 Ge (2 at 2.63, 2 at 2.85 and 1 at 3.05 Å) and 4 Er (2 at 3.02 and 2 at 3.14 Å)", "Ge3": "3 Co (2 at 2.30 and 1 at 2.47 Å), 4 Ge (2 at 2.63 and 2 at 2.85 Å) and 4 Er (2 at 3.00 and 2 at 3.17 Å)", "Ge4": "3 Co (1 at 2.28, 1 at 2.38 and 1 at 2.43 Å), 2 Ge at 2.63 Å and 4 Er at 2.86 to 3.19 Å"}, "shortest_distances_of_other_pairs_Å": {"Er–Er": 3.85}, "lowest_mixture_of_other_formulas": [{"formula": "ErCo2Ge2", "space_group": "I4/mmm", "share_of_atoms": 0.583, "formation_energy_eV_per_atom": -0.552, "structure_is_from": "the Materials Project"}, {"formula": "Er5Co4Ge10", "space_group": "P4/mbm", "share_of_atoms": 0.317, "formation_energy_eV_per_atom": -0.635, "structure_is_by_analogy": true}, {"formula": "Ge", "share_of_atoms": 0.1}], "energy_above_that_mixture_meV_per_atom": -3}, "structure": {"cell": {"a": 10.909, "b": 11.677, "c": 5.69, "beta": 119.4}, "sites": [["Er", "8f", 0.2335, 0.139, 0.2325], ["Co", "4e", 0, 0.5044, 0.25], ["Co", "8f", 0.0984, 0.1403, 0.6208], ["Ge", "4e", 0, 0.0095, 0.25], ["Ge", "4e", 0, 0.2705, 0.25], ["Ge", "4e", 0, 0.7157, 0.25], ["Ge", "8f", 0.1688, 0.4073, 0.1734]], "relaxed_in": "r²SCAN", "before_relaxation": {"source": "a calculated one from the Materials Project", "space_group": "C2/c", "cell": {"a": 10.899, "b": 11.683, "c": 5.684, "beta": 119.35}, "sites": [["Er", "8f", 0.2338, 0.139, 0.2329], ["Co", "4e", 0, 0.5042, 0.25], ["Co", "8f", 0.0978, 0.1402, 0.6205], ["Ge", "4e", 0, 0.0096, 0.25], ["Ge", "4e", 0, 0.2707, 0.25], ["Ge", "4e", 0, 0.7155, 0.25], ["Ge", "8f", 0.1693, 0.4073, 0.174]]}}, "notes_on_the_results": {"notes": ["Another structure of this formula, one built by analogy with a form of Ce₂Co₃Ge₅, in space group Ibam, lies 1 meV per atom above the crystal, which counts as a tie, and has nearly the same volume.", "The relaxed crystal is itself among the listed phases, one from the Materials Project, and the Materials Project or the COD lists a sample in its space group.", "The magnetic order is undecided, since the lowest states are too close to rank with confidence."]}, "run_times": {"relaxation_and_ground_state": ["The learned potential PET-OMat, first guess at the structure, which DFT may not use (20 atoms): 8 s on 4 vCPUs (AMD EPYC).", "Our DFT code, r²SCAN single point (20 atoms, 36 k-points, spin-polarised): 33 s on 4 vCPUs (AMD EPYC).", "Our DFT code, r²SCAN single point, 15 runs: from 12 s (20 atoms, 144 k-points, light settings) to 2.9 min (40 atoms, 162 k-points, spin-polarised) on 16 vCPUs (AMD EPYC), summing to 18 min.", "Our DFT code, r²SCAN relaxation, 3 runs (spin-polarised): from 67 s (20 atoms, 144 k-points, 8 steps) to 3.9 min (40 atoms, 162 k-points, 4 steps) on 16 vCPUs (AMD EPYC), summing to 6.8 min.", "Our DFT code, r²SCAN single point with band energies (20 atoms, 324 k-points, bands at 217 k-points, spin-polarised): 1.9 min on 16 vCPUs (AMD EPYC).", "Together these used 7.1 vCPU-hours."]}}